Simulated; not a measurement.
{"formula": "Cs2AgYBr6", "space_group": "Fm-3m", "property": "band gap under pressure", "method": {"name": "r²SCAN+rVV10, from cells of slightly less and more volume with the shape and atoms relaxed, at 0 K", "program": "dft", "known_error": "In our tests of r²SCAN on nine mostly stiff crystals without moments, the gap's dE/d ln V was on average 1.0 eV from the measured one and its dE/dP 7 meV per GPa, though a soft crystal's error per GPa can be many times that."}, "notes": ["The remaining notes are on the crystal's structure and ground state.", "r²SCAN+rVV10 puts Cu's and Ag's filled d levels too high, so such a compound's gap is typically 1 to 2 eV too narrow, and can close."], "structure": {"cell": {"a": 11.155}, "sites": [["Cs", "8c", 0.25, 0.25, 0.25], ["Ag", "4a", 0, 0, 0], ["Y", "4b", 0.5, 0.5, 0.5], ["Br", "24e", 0.2518, 0, 0]], "relaxed_in": "r²SCAN+rVV10", "starting_structure": "a calculated one from the Materials Project"}, "values": {"gap_slope_with_pressure_meV_per_GPa": null, "gap_slope_with_log_volume_eV": null, "least_direct_gap_slope_with_log_volume_eV": 2.02, "hydrostatic_bulk_modulus_GPa": 27.7}, "ground_state": {"method": "r²SCAN+rVV10", "program": "dft", "energy_above_hull_meV_per_atom": 0, "band_gap_eV": 3.91, "magnetic_order": "none"}, "notes_on_the_results": {"notes": ["With 2% less and more volume (steps of 0.02 in ln V), and the shape and atoms relaxed, the pressure changes by +0.58 and −0.52 GPa, which is a bulk modulus of 27.7 GPa.", "The r²SCAN+rVV10 gap changes by +17 meV when squeezed and by −34 meV when stretched. Those make no single slope, as the bottom of the conduction bands moves to another k-point when stretched. The squeezed side alone gives a dE/d ln V of −0.85 eV and the stretched side −1.68, and neither counts as a result.", "The least direct gap changes by −40 meV when squeezed and by +40 meV when stretched, so its dE/d ln V is 2.02 eV and its dE/dP is −72.8 meV per GPa."]}, "run_times": {"this_property": ["r²SCAN+rVV10 relaxation in a fixed cell, 3 runs (10 atoms, 5×5×5 k-mesh): from 6 s (1 step) to 13 s (3 steps) on 16 vCPUs (Intel Xeon), summing to 29 s.", "r²SCAN+rVV10 single point with band energies, 3 runs (10 atoms, 3×3×3 k-mesh, bands at 9 k-points): 7 to 9 s each on 4 vCPUs (Intel Xeon), summing to 23 s.", "Together these used 9.3 vCPU-minutes."]}}